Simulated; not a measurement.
{"formula": "VBrF", "space_group": "C2/m", "property": "magnetic ground state among collinear orders", "method": {"name": "r²SCAN+U+rVV10 (U = 1 eV on V)", "program": "dft", "known_error": "On oxides and halides with a U in our tests, it told rightly whether a magnet has a net moment or is an antiferromagnet in 158 of 184, missed measured ordered moments by 0.3 μB on average, and gave an order to 10 of 11 that really have none. Its competing phases and elements may have used any of our builds. Put on one zero, their energies agreed within 0.13 meV per atom in nine of ten, but about one magnetic run in fifty ended in another state."}, "notes": ["The moments are spins alone, and a site's is that within a sphere whose radius is about 0.4 of its atom's shortest bond.", "A label such as V1 counts that element's sites, in the structure's order.", "In our tests on five chlorides and bromides, the gap in r²SCAN with a U was up to 1.5 eV too narrow. We have tested no fluoride, whose gap may be several eV too narrow."], "caution": "Some of these results are doubtful; see the notes after them.", "structure": {"cell": {"a": 11.802, "b": 3.463, "c": 5.789, "beta": 100.6}, "sites": [["V", "2a", 0, 0, 0], ["V", "2d", 0, 0.5, 0.5], ["Br", "4i", 0.1498, 0, 0.7129], ["F", "4i", 0.4324, 0, 0.8068]], "relaxed_in": "r²SCAN+U+rVV10 (U = 1 eV on V)", "starting_structure": "a calculated one from the Alexandria database"}, "values": {"magnetic_order": "antiferromagnetic", "kind_of_order_is_decided_in_this_method": true, "net_moment_μB_per_formula_unit": 0.0, "site_moments_μB": {"V1": [2.29, -2.29], "V2": [2.19, -2.19]}, "list_of_orders": [{"order": "the ground state's order (spins opposed in half of the V1–V2 pairs at 3.41 Å, none of the V1–V1 pairs at 3.50 Å and all at 5.87 Å)", "energy_meV_per_magnetic_atom": -40}, {"order": "spins opposed in half of the V1–V2 pairs at 3.41 Å, all of the V1–V1 pairs at 3.50 Å and none at 5.87 Å", "energy_meV_per_magnetic_atom": -38}, {"order": "spins opposed in half of the V1–V2 pairs at 3.41 Å, all of the V1–V1 pairs at 3.50 Å and all at 5.87 Å", "energy_meV_per_magnetic_atom": -38}, {"order": "spins opposed in all of the V1–V2 pairs at 3.41 Å, none of the V1–V1 pairs at 3.50 Å and none at 5.87 Å", "energy_meV_per_magnetic_atom": -27}, {"order": "parallel spins", "energy_meV_per_magnetic_atom": 0}]}, "ground_state": {"method": "r²SCAN+U+rVV10", "program": "dft", "energy_above_hull_meV_per_atom": 82}, "notes_on_the_results": {"notes": ["By their coarse meshes of k-points, the list's energies can be several meV off.", "Spins are opposed in half of the V1–V2 pairs at 3.37 Å and in none of the V1–V1 pairs at 3.46 Å.", "This is the lowest state found from 17 collinear starts. The list's distances and energies, per V, are from rougher runs with fewer k-points, on the structure relaxed from parallel spins. With the two compared states relaxed and with the full k-points, this state lies 47 meV per V below parallel spins. The list leaves out further states, from −13.6 up.", "In its magnetic order, a distortion shifts atoms by up to 0.03 Å, which is averaged out in the structure that is given."]}}